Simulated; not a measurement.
{"formula": "Bi2(SO4)3", "space_group": "R-3c", "property": "effective masses", "method": {"name": "r²SCAN without spin–orbit coupling or phonons, as the bare bands' conductivity masses, averaged over each edge's carriers at 300 K", "program": "The DFT code and BoltzTraP2 26.3.1", "known_error": "Without spin–orbit coupling, masses in compounds of Tl, Pb, Bi, Po or At can be far off, and in our tests on two lead chalcogenides were about four times the measured ones or more."}, "notes": ["A carrier's mass is the harmonic mean over directions.", "The distance to the next band is the least at one k-point, among the states within 0.1 eV of the edge.", "Spin–orbit coupling on its heavy atoms can change the masses markedly.", "The remaining notes are on the crystal's structure and ground state.", "With spin–orbit coupling a gap in r²SCAN is usually too narrow, so it needn't be nearer the real one than the gap without."], "values": {"electron_mass_mₑ": 0.75, "electron_masses_by_direction_mₑ": {"in the ab plane": 0.77, "along c": 0.73}, "electron_density_of_states_mass_mₑ": 0.7, "effective_density_of_conduction_states_at_300_K_per_cm3": 1.5e+19, "conduction_bottom_at": "Γ", "distance_to_the_next_conduction_band_eV": 0.35, "hole_mass_mₑ": 1.6, "hole_masses_by_direction_mₑ": {"in the ab plane": 1.4, "along c": 2.1}, "hole_density_of_states_mass_mₑ": 1.6, "effective_density_of_valence_states_at_300_K_per_cm3": 5e+19, "valence_top_at": "Γ", "distance_to_the_next_valence_band_eV": 0.21}, "structure": {"cell": {"a": 9.343, "c": 23.494}, "sites": [["Bi", "12c", 0, 0, 0.1424], ["S", "18e", 0.3, 0, 0.25], ["O", "36f", -0.0016, 0.2104, 0.1982], ["O", "36f", 0.016, 0.2001, 0.9184]], "relaxed_in": "r²SCAN", "starting_structure": "a calculated one from the Alexandria database"}, "ground_state": {"method": "r²SCAN", "program": "dft", "energy_above_hull_meV_per_atom": 40, "magnetic_order": "none"}, "notes_on_the_results": {"notes": ["The remaining notes are on the crystal's structure and ground state.", "The crystal lies 40 meV per atom above another structure of this formula, one from the Materials Project in space group C2/c.", "Without spin–orbit coupling, a wide gap in r²SCAN of an oxide of Bi is typically within about 10% of the measured edge of absorption."]}, "run_times": {"this_property": ["r²SCAN single point with band energies, 5 runs (34 atoms, 16 k-points): from 11 s (bands at 16 k-points) to 1.7 min (bands at 320 k-points) on 16 vCPUs (AMD EPYC), summing to 3.9 min.", "BoltzTraP2, band interpolation and Boltzmann transport (34 atoms, 6 bands, 335 irreducible k-points): 4 s on 4 vCPUs (AMD EPYC).", "Together these used 63 vCPU-minutes."]}}